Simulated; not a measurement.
{"formula": "BaMgBiF", "space_group": "P4/nmm", "property": "point defect", "of": {"defect": "Bi vacancy"}, "method": {"name": "r²SCAN+rVV10 supercell at one k-point, searched from several starting structures in PBEsol, corrected for its size, and set against HSE06's band edges", "program": "VASP 6.6.1, with our DFT code for the band edges and the permittivity, and pydefect 0.10.1 for the correction", "known_error": "Seven anion vacancies' levels were 0.6 eV from measured ones on average; formation energies were 0.5 eV off for Schottky and Frenkel pairs, nearly all in halides, and a like calculation of neutral oxygen vacancies was 0.8 eV off."}, "notes": ["Charges from +3 to −3 were calculated, in a supercell of 48 atoms whose images lie 10.4 Å apart. There, at one mean-value k-point, away from Γ, VASP relaxed 20 defect structures with PBEsol, and then, with r²SCAN+rVV10, the best at each charge that the defect held. A relaxation stops, often at its first step in the second functional, once it is predicted to gain under 4 meV more in the first or 8 meV in the second, and that gain is counted. One that runs out of steps may have up to 50 meV left. The size correction (after Kumagai and Oba) uses a static permittivity of 14.4 to 15.7 by axis.", "F₂ is taken as no richer than at 1000 K and 1 bar, and all else is at 0 K.", "The remaining notes are on the crystal's structure and ground state.", "Without spin–orbit coupling, the gap in r²SCAN+rVV10 of a compound of Pb, Bi or Po can be far wider than the real one, as it is in PbTe and Bi₂Te₃.", "With spin–orbit coupling a gap in r²SCAN+rVV10 is usually too narrow, so it needn't be nearer the real one than the gap without."], "caution": "Some of these results are doubtful; see the notes after them.", "structure": {"origin_choice": 2, "cell": {"a": 4.656, "c": 9.748}, "sites": [["Ba", "2c", 0.25, 0.25, 0.3655], ["Mg", "2a", 0.75, 0.25, 0], ["Bi", "2c", 0.25, 0.25, 0.8156], ["F", "2b", 0.75, 0.25, 0.5]], "relaxed_in": "r²SCAN+rVV10", "starting_structure": "a calculated one, made by putting other elements into a structure from the Materials Project or the Crystallography Open Database and relaxing it with the learned potential PET-OMat"}, "values": {"host_band_gap_eV": 1.5, "stable_charges": [2, 1, 0], "transition_levels": [{"charges": "+2/+1", "above_valence_band_eV": 0.07, "below_conduction_band_eV": 1.43}, {"charges": "+1/0", "above_valence_band_eV": 1.14, "below_conduction_band_eV": 0.36}], "formation_energy_with_fermi_level_at_valence_band_top_eV": {"+2": 0.26, "+1": 0.33, "0": 1.46, "-1": 3.01, "-2": 5.02}, "formation_energy_with_fermi_level_in_mid_gap_eV": 1.08, "growth_for_these_energies": {"favours_the_defect": "most", "chemical_potentials_from_elements_at_0_K_eV": {"Bi": -1.71}, "in_equilibrium_with": ["elemental Mg", "solid BaF₂ from the Materials Project", "solid Ba₅Bi₃F from Alexandria"]}, "opposite_growth": {"chemical_potentials_from_elements_at_0_K_eV": {"Bi": -0.2}, "in_equilibrium_with": ["solid Ba₂Bi₃ from the Materials Project", "solid MgF₂ from the Materials Project", "solid BaMgBi₂ from our own calculations"], "adds_to_formation_energy_eV": 1.51}, "unpaired_electrons": {"+2": 1, "+1": 0, "0": 1}, "capture_of_a_carrier": {"charge_before": 0, "captures": "hole", "zero_phonon_line_eV": 1.14, "relaxation_energy_eV": 0.26, "mean_phonon_energy_meV": 23, "huang_rhys_factor": 11.2, "classical_barrier_to_nonradiative_capture_eV": 0.75, "emission_peak_if_radiative_eV": 0.88, "emission_width_at_300_K_eV": 0.28}}, "ground_state": {"method": "r²SCAN+rVV10", "program": "our DFT code", "energy_above_hull_meV_per_atom": 0, "magnetic_order": "none"}, "notes_on_the_results": {"notes": ["Aligned by the mean electrostatic potential, HSE06's valence-band top lies 0.17 eV below r²SCAN+rVV10's, and its conduction-band bottom 0.04 eV above r²SCAN+rVV10's, whose gap is 1.29 eV with the supercell's settings. These values leave out spin–orbit coupling, which narrows the ground state's gap by 0.56 eV. Unless it is said below, a deep level stays put while those edges move, so its depth changes by that edge's shift.", "No negative state was found to be stable in the gap (though the crossing (0/−1) lies only 0.05 eV inside the conduction band).", "At a charge of +2, with one unpaired electron and 64% of the atoms' spin on six Bi, its 4 nearest Mg (at first 2.94 Å away) move about 0.1 Å outwards. At a charge of +1, its 4 nearest Mg (at first 2.94 Å away) move about 0.05 Å inwards. At a charge of 0, with one unpaired electron and 61% of the atoms' spin on two Mg, two Bi and one Ba, its 4 nearest Mg (at first 2.94 Å away) move about 0.15 Å inwards.", "At a charge of 0 the defect can capture a hole from the valence-band top, which frees 1.14 eV. The atoms then move, by 2.3 amu^½ Å in mass-weighted distance, and give 0.26 eV to phonons, so the emission peaks at 0.88 eV. Of that relaxation, 0.12 eV is the correction for the cell's size, mostly for the ions' polarisation beyond it. The motion and its forces are only those within the cell. By the forces that set off that motion, the phonons' mean energy is 23 meV, and so the Huang–Rhys factor is 11. That makes the band 0.18 eV wide at half its height in the cold, and 0.28 eV at 300 K. The two states' parabolas cross 0.75 eV up, which is the classical barrier to capture without light. Any error in HSE06's gap passes into these energies. Stiff modes rule the phonons' mean energy, so the Huang–Rhys factor is a lower bound. In our tests in GaN, this method's emission peaks were 0.15 to 0.9 eV too low.", "That near the valence-band top, and at so high a charge, (+2/+1) may not lie in the gap at all, given the error of the correction for the cell's size.", "These numbers aren't settled, and are only for information. With the Fermi level at the valence-band top, the formation energy came out at 0.67 eV at a charge of +3.", "With the Fermi level at the valence-band top, the formation energy is 7.29 eV at a charge of −3. By these runs that charge is never stable, and in a larger cell the defect may not keep it.", "At a charge of −2, where it isn't stable, the last carriers may be the band's own, which only so small a cell holds near the defect. The level (+2/+1) lies inside r²SCAN's own valence band, and would leave the gap if it moved with that edge to HSE06's."]}, "run_times": {"this_property": ["Our DFT code, r²SCAN single point, 2 runs (8 atoms): 9 s (75 k-points) and 16 s (192 k-points) on 4 vCPUs (AMD EPYC).", "Our DFT code, r²SCAN single point with band energies, 2 runs (8 atoms, 75 k-points): 7 s (bands at 3 k-points) and 25 s (bands at 58 k-points) on 4 vCPUs (AMD EPYC).", "Our DFT code, HSE06 single point (8 atoms, 64 k-points): 24 s on 16 vCPUs (AMD EPYC).", "Our DFT code, r²SCAN single point with band energies (8 atoms, 147 k-points, bands at 4 k-points): 11 s on 4 vCPUs (AMD EPYC).", "Our DFT code, r²SCAN DFPT Γ-point phonons, permittivity and Born charges with their ground state (8 atoms, 100 k-points, 500-point k-mesh for the density and further k-points of its own for the field's response): 59 s on 16 vCPUs (AMD EPYC).", "pydefect, finite-size charge corrections, 26 runs: 2 to 3 s each on 4 vCPUs, summing to 59 s.", "Its runs, timed or not, include those on the perfect crystal, and any on an element, but not those behind its hull of competing phases."]}}